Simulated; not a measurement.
{"formula": "PdRh3Te8", "space_group": "C2/m", "property": "orbital make-up of the electronic states", "method": {"name": "r²SCAN+rVV10, with Löwdin's projections of the states", "program": "our DFT code", "known_error": "In our tests on 61 crystals, our DFT code and VASP agreed within 0.05 eV on a centre and 1 point on a share nine times in ten, but another choice of orbitals often changes a share by 10 to 60% of itself, and typically moves a centre by 0.1 eV, or by 0.3 for an early metal's d and 0.7 for a metal's p."}, "notes": ["Our DFT code projects the states on free atoms' orbitals, made orthogonal by Löwdin's method, and our own script averages over energy, so counts and shares are approximate.", "A shell's centre is the mean energy of the middle 80% of its filled states, over all its element's atoms, and its marks are the means around their 10% and 90% points. Its count includes its share of the bonds, so a formally empty shell has one too.", "Energies are from the Fermi level, and states are counted down to −12 eV, or −17 for Te 5s and Te 5p. A shell may have gaps between its marks, so its centre is a mean and needn't be a level. Weight in a distant band can pull a mark far out, and the centre too.", "Densities of states are of both spins, and are converged to about 5%, except beside narrow peaks and in dips. Those at the Fermi level are averaged over about 0.1 eV, so beside a steep edge they take in its tail.", "The rest of the states lies in shells that aren't named, such as most elements' outer s, or in no orbital, as between the atoms. Most metals' empty p shells aren't projected on, so their neighbours' counts and shares take in part of that weight.", "These states are calculated without spin–orbit coupling, which would split Te 5p."], "values": {"filled_shells": {"Pd 4d": {"electrons_per_atom": 9.1, "centre_eV": -3.73, "lower_mark_eV": -5.3, "upper_mark_eV": -2.1}, "Rh 4d": {"electrons_per_atom": 8.4, "centre_eV": -2.61, "lower_mark_eV": -4.8, "upper_mark_eV": -1.0}, "Te 5s": {"electrons_per_atom": 1.8, "centre_eV": -11.5, "lower_mark_eV": -12.6, "upper_mark_eV": -7.1}, "Te 5p": {"electrons_per_atom": 4.1, "centre_eV": -3.25, "lower_mark_eV": -5.6, "upper_mark_eV": -0.6}}, "states_at_the_fermi_level_per_eV_per_atom": 0.43, "mean_states_per_eV_per_atom_in_ranges_from_the_fermi_level": {"−1.5 to 0 eV": 0.77, "−0.3 to 0 eV": 0.55, "0 to 0.3 eV": 0.33, "0 to 1.5 eV": 0.36}, "shares_at_the_fermi_level_percent": {"Te 5p": 74, "Rh 4d": 17, "Pd 4d": 2, "Te 5s": 2, "the rest": 4}, "states_at_the_fermi_level_per_eV_per_atom_of_its_element": {"Pd 4d": 0.12, "Rh 4d": 0.3, "Te 5s": 0.014, "Te 5p": 0.48}}, "structure": {"cell": {"a": 10.654, "b": 7.932, "c": 8.659, "beta": 127.54}, "sites": [["Pd", "2a", 0, 0, 0], ["Rh", "2b", 0, 0.5, 0], ["Rh", "4f", 0.25, 0.25, 0.5], ["Te", "4i", 0.0429, 0, 0.3424], ["Te", "4i", 0.4591, 0, 0.6643], ["Te", "8j", 0.2108, 0.2541, 0.1677]], "relaxed_in": "r²SCAN+rVV10", "starting_structure": "a calculated one from the Alexandria database"}, "ground_state": {"method": "r²SCAN+rVV10", "program": "our DFT code", "energy_above_hull_meV_per_atom": 18, "magnetic_order": "none"}, "notes_on_the_results": {"notes": ["Within 1.5 eV of the Fermi level the density of states, per eV and atom and averaged over about 0.1 eV, is highest (1.19) at the lower end of that range. Within 1.5 eV of the Fermi level it is lowest (0.23) at +0.50 eV."]}, "run_times": {"this_property": ["Our DFT code, r²SCAN+rVV10 single point with density of states (12 atoms, 6×6×6 k-mesh, 12×12×12 k-mesh for the density of states): 89 s on 16 vCPUs (AMD EPYC)."]}}